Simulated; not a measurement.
{"fragment": "MoOCl4", "formula": "MoOCl4", "covered_by": "Si*, 12 in the cell, or 8.9 a nm²", "face": "Mo₃Si(110)", "about": "Part of a network of reactions for the thermal atomic layer deposition of Mo3Si on itself. The slab was cut from the crystal at rev-vdW-DF2's lattice (a = 4.891 Å), and is 6.7 Å thick, with its lowest 44% of atoms held and Si outermost. In rev-vdW-DF2 it had the lowest surface energy of 15 endings of 5 low-index faces that aren't polar, each in its smallest cell, at chemical potentials midway between those of the film's equilibria with its two neighbouring solids. In rev-vdW-DF2's tests of this slab with Cl, CO and an adatom, a finer k-mesh than the energies' moved an energy of adsorption by up to 0.008 eV (0.5%), a wider cell (where the site was the same) by 0.005 eV (0.3%), and more held layers by 0.05 eV (3.1%), where the percentages are of those energies' mean size.", "method": "Plane-wave PAW DFT in our DFT code. rev-vdW-DF2 made the structures and vibrations, from starts that learned potentials proposed, and r²SCAN+rVV10, optB88-vdW and RPBE are single points on those structures. optB88-vdW is close kin to rev-vdW-DF2, so their agreement shows little. RPBE has no dispersion, so it binds large fragments too weakly, to the slab and to each other. A star marks what is adsorbed. Energies are electronic, with no zero-point energy unless they say so. PET-MAD ran with D3 dispersion. The slab is Mo48Si24, with its lowest 32 atoms held, in a cell of 1.35 nm² by 25 Å, with a dipole correction. Its k-mesh is 2×2 shifted for structures and 3×3 shifted for energies, which are extrapolated from a Gaussian smearing of 0.2 eV. Each energy had a search for lower electronic states. rev-vdW-DF2's also tested for a magnet, and the other methods have spin only where it found one. In a bond or a structure the slab's atoms are marked (s) and the layer's (l), and z is from the slab's highest atom under the layer alone. Atoms count as bonded within 1.22 times the sum of their covalent radii plus 0.1 Å, and hollows of different stacking aren't told apart. Wavenumbers are with the slab held still, so by the reduced mass the stretch of a bond to one of its atoms is too low, by up to about half where that atom is much the lighter. The layer is held still too, so the stretch of a heavy atom's bond to one of its light atoms can be several times too low. The layer serves as the surface. Its atoms stay near their places in the lowest arrangement found in which all touch the slab, and none of the slab's moves by over about 1.8 Å. Each energy is taken against that layer alone. Whatever the equation names is added to the whole layer. Whether such a layer would form, or last at a process's temperature, isn't tested here.", "the_layer_alone_in_rev-vdW-DF2": {"copies_by_their_bonds": {"Si to 3 Mo and 2 Si": 6, "Si to 2 Mo and 2 Si": 4, "Si to 3 Mo and 1 Si": 2}, "contacts_of_bonding_length_between_copies": {"Si–Si": 9}}, "known_errors": ["Against 9 binding energies of H, O and small molecules on Ru, Rh and Ir, derived from measurements, the mean absolute error was 0.33 eV (29% of the mean size) in rev-vdW-DF2, 0.49 (43%) in r²SCAN+rVV10, 0.33 (29%) in optB88-vdW and 0.29 (25%) in RPBE. In rev-vdW-DF2, all of them were too strong. RPBE's error is mostly that of NH₃ and two alkanes, which it binds too weakly or not at all. In rev-vdW-DF2, 7 differences between them of over 0.2 eV (0.61 on average) were 25% off, and 100% had the right sign. So rev-vdW-DF2 missed our pass mark (0.2 eV and 25%, with differences under 50% off and 85% right in sign). Trends between faces are barely tested. No measured case had a halogen, a precursor or a large ligand, or was on Mo or a compound.", "In all 26 whole reactions that were checked against tabulated enthalpies (of metal halides, carbonyls and RuO₄), all four methods put the way from the gaseous precursor to the film too far uphill, by a mean 1.6 to 1.9 eV a molecule (47% to 57% of the mean size). Their spread doesn't show this error, and how it's shared among the steps is unknown.", "That check is of clean faces. Among spectators only two values were checked, water's binding among O on Ru and CO's barrier to burning among O on Rh (with 0.44 of a layer, against the measured 0.5), and the mean absolute error was 0.18 eV (20% of the mean size) in rev-vdW-DF2, 0.33 (37%) in r²SCAN+rVV10, 0.18 (21%) in optB88-vdW and 0.27 (30%) in RPBE. These are too few for a pass.", "A lower arrangement may exist. A fragment that is no step's reactant has seldom had such a start.", "Of 161 random states and tops on covered faces, a search twice as long from another seed found one lower by over 0.1 eV for 29 (18%), by 1.12 eV at most, and only a higher one for 25. It found one for 1 of the 2 that had none.", "In 14 random cases with no spin in the narrower cells, VASP's r²SCAN+rVV10 gave the saddles' heights over their two ends within 0.008 eV of this program's on average (1.0% of their mean size), and 0.04 eV at worst."], "search": "The learned potential PET-MAD relaxed 112 starts, and then 96 changes to the lowest. The starts brought the free molecule down onto the layer, so a lower form may lie behind a barrier. Another learned potential relaxed the lowest again, with more starts. DFT relaxed 5 of the proposed structures.", "reaction": "MoOCl4(g) → MoOCl4*", "its_energy_eV": {"covered": {"rev-vdW-DF2": -2.0, "r²SCAN+rVV10": -2.85, "optB88-vdW": -2.23, "RPBE": -0.73, "range": "2.12 eV, 109% of their mean size (0.85 eV without RPBE)", "signs": "agree"}, "clean": {"rev-vdW-DF2": -3.48, "r²SCAN+rVV10": -3.67, "optB88-vdW": -3.5, "RPBE": -1.64}}, "rise_from_the_clean_face_eV": {"rev-vdW-DF2": 1.49, "r²SCAN+rVV10": 0.83, "optB88-vdW": 1.26, "RPBE": 0.91, "range": "0.66 eV, 59% of their mean size (0.66 eV without RPBE)", "signs": "agree"}, "in_rev-vdW-DF2": {"bonded": "Mo to 1 Si; Cl to 1 Si (×3); O to 1 Si", "bonded_on_the_clean_face": "Mo to 2 Mo and 1 Si; Cl to 1 Mo (×2); Cl to 1 Si; O to 1 Mo and 1 Si", "bonds_to_the_slab_Å": {"Mo1–Si(l)": [3.15], "Cl2–Si(l)": [2.22], "Cl4–Si(l)": [2.4], "Cl5–Si(l)": [2.38], "O6–Si(l)": [1.65]}, "own_bonds_Å": {"Mo1–Cl2": 2.51, "Mo1–Cl3": 2.27, "Mo1–Cl4": 2.45, "Mo1–Cl5": 2.45, "Mo1–O6": 1.93}, "bader_charge_e": -2.0, "bader_charges_e": {"Mo1": 1.66, "Cl2": -0.67, "Cl3": -0.44, "Cl4": -0.6, "Cl5": -0.6, "O6": -1.35}, "work_function_eV": {"the_layer_alone": 4.97, "with_it": 5.35}, "moment_of_the_cell_μB": 2.47, "structure_Å": "Mo1 0.00 0.00 3.47; Cl2 2.41 -0.67 3.40; Cl3 0.02 0.02 5.75; Cl4 -0.65 -2.36 3.46; Cl5 0.79 2.32 3.44; O6 -1.72 0.58 2.82; Si(l) -1.91 1.40 1.41; Si(l) 2.29 -1.65 1.41; Si(l) -0.80 -2.96 1.14; Si(l) 1.07 2.79 1.12"}, "notes": ["MoOCl4* is bound differently on the clean face (Mo to 2 Mo and 1 Si; Cl to 1 Mo (×2); Cl to 1 Si; O to 1 Mo and 1 Si), so the two faces' values are of unlike states."], "doubts": ["Some of these results are doubtful; see the notes after them."], "notes_on_the_results": {"doubts": ["In rev-vdW-DF2 1 of 5 starts of MoOCl4* didn't stay as they were. The lowest of those became MoOCl2* + 2 Cl*, 1.60 eV below the given state, which may be short-lived.", "On PET-MAD 16 of 112 starts of MoOCl4* broke up, so it may split as it lands. Its state is only the lowest that stayed whole."]}, "run_times": ["a search for a fragment's layers with the learned potential PET-MAD (104 atoms): 2,033 s on 16 vCPUs (AMD EPYC).", "anneals by molecular dynamics, and relaxations with a learned potential, and not DFT (84 atoms): 94 s on one shared H100.", "relaxations with a learned potential, and not DFT, 2 runs (84 to 90 atoms): 1 to 11 s each on one shared H100.", "rev-vdW-DF2 relaxation of a slab in our DFT code, 10 runs (84 to 90 atoms): 54 to 1,074 s each on 16 vCPUs (AMD EPYC, Intel Xeon).", "rev-vdW-DF2 single point on a slab in our DFT code, with a search for lower electronic states, 5 runs (84 to 90 atoms): 22 to 727 s each on 16 vCPUs (AMD EPYC, Intel Xeon).", "a search for a fragment's poses with the learned potential PET-MAD (90 atoms): 768 s on 16 vCPUs (Intel Xeon).", "r²SCAN+rVV10 single point on a slab in our DFT code, with a search for lower electronic states, 2 runs (84 to 90 atoms): 233 to 997 s each on 16 vCPUs (Intel Xeon).", "optB88-vdW single point on a slab in our DFT code, with a search for lower electronic states, 2 runs (84 to 90 atoms): 70 to 472 s each on 16 vCPUs (Intel Xeon).", "RPBE single point on a slab in our DFT code, with a search for lower electronic states, 2 runs (84 to 90 atoms): 61 to 442 s each on 16 vCPUs (Intel Xeon).", "rev-vdW-DF2 force constants of an adsorbate by finite differences in our DFT code (90 atoms): 996 s on 16 vCPUs (AMD EPYC)."]}